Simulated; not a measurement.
{"formula": "CaWO4", "space_group": "I4_1/a", "property": "an insulator's quasiparticle gap, with spin–orbit coupling", "method": {"name": "G₀W₀ with spin–orbit coupling, starting from the crystal as relaxed in r²SCAN", "program": "dft", "run_in": "G₀W₀ with spin–orbit coupling", "as_run": ["G₀W₀ from r²SCAN, by the DFT code, on the structure that r²SCAN relaxed in the DFT code, with the screening's full dependence on frequency and without phonons. Each band edge is then moved as spin–orbit coupling moves it in r²SCAN."], "by_quantity": ["band gap, least direct gap: G₀W₀ from r²SCAN, plus r²SCAN's shift by spin–orbit coupling"], "in_general": "One step of many-body perturbation theory corrects the band edges, usually r²SCAN's. With elements beyond Ni, each then moves as spin–orbit coupling moves it in r²SCAN. Excitons and phonons are left out. On 23 heavy-atom crystals it missed measured gaps by 0.2 eV on average and 0.9 at worst, mostly too wide. Beyond those, CsF's was 0.8 too narrow. Copper's filled d levels make gaps about 1 eV too narrow, probably partly because our basis is incomplete. The DFT code calculates the quasiparticle levels, and r²SCAN's with and without the coupling. Our own scripts extrapolate the first in plane waves and k-points, interpolate them onto the crystal's denser bands, and add the coupling's effect.", "caveats": ["No parameter was fitted to measurement, but r²SCAN is G₀W₀'s usual start here because it came nearest to measured gaps in tests, which may have included this crystal."]}, "notes": ["G₀W₀ from r²SCAN, by the DFT code, on the structure that r²SCAN relaxed in the DFT code, with the screening's full dependence on frequency and without phonons. Each band edge is then moved as spin–orbit coupling moves it in r²SCAN."], "structure": {"origin_choice": 2, "cell": {"a": 5.241, "c": 11.345}, "sites": [["Ca", "4a", 0, 0.25, 0.125], ["W", "4b", 0, 0.25, 0.625], ["O", "16f", 0.1539, 0.0086, 0.7109]], "relaxed_in": "r²SCAN", "starting_structure": "a measured one from the Crystallography Open Database"}, "values": {"band_gap_by_G₀W₀_plus_r²SCAN's_shift_by_spin–orbit_coupling_in_eV": 6.52, "least_direct_gap_by_G₀W₀_plus_r²SCAN's_shift_by_spin–orbit_coupling_in_eV": 6.52, "excess_of_the_least_direct_gap_over_the_band_gap_by_G₀W₀_plus_r²SCAN's_shift_by_spin–orbit_coupling_in_eV": 0}, "notes_on_the_results": {"notes": ["Band gap in G₀W₀, with spin–orbit coupling: 6.52 eV, direct, at Γ. Other k-points, in another valley or along a flat band, lie so near an edge in energy that whether the gap is direct is too close to tell. Without the coupling the band gap is 6.56 eV. The steps and the error that follow are of that gap.", "In r²SCAN, G₀W₀'s two edge states lie 4.60 eV apart. With bare exact exchange in place of r²SCAN's exchange and correlation they would lie 14.8 eV apart, so screening takes back 8.3 eV. The quasiparticles' weights Z are 0.77 at the top and 0.81 at the bottom.", "Convergence: 32 k-points, with the screening and the empty bands cut off at 100 eV, give an unconverged 6.42 eV. Extrapolating the mesh, from 16 and 32 points, changes that by 0.00 eV. Extrapolating the basis, by runs with harder PAW files and cutoffs of up to 260 eV on a coarser mesh, and by a remainder that is fitted to higher cutoffs in small cells, changes it by +0.15 eV. The numerical error is about ±0.07 eV, mostly from the basis."], "on_the_method": {"caveats": ["The numerical error is about ±0.07 eV, mostly from the basis."], "uncertainty_of_the_calculation": {"band gap": "0.07 eV"}}}, "run_times": {"this_calculation": ["G₀W₀@r²SCAN quasiparticle energies with their ground state, 4 runs (12 atoms): from 68 s (16 k-points, 402 bands, 100 eV screening cutoff) to 3.5 min (16 k-points, 443 bands, 105 eV screening cutoff) on 4 vCPUs (Intel Xeon), summing to 10 min.", "G₀W₀@r²SCAN quasiparticle energies with their ground state, 2 runs (12 atoms, 16 k-points): 8.5 min (812 bands, 165 eV screening cutoff) and 14 min (1,545 bands, 260 eV screening cutoff) on 16 vCPUs (Intel Xeon).", "r²SCAN single point with band energies (12 atoms, 75 k-points, bands at 5 k-points): 11 s on 4 vCPUs (Intel Xeon).", "r²SCAN+SOC single point with band energies (12 atoms, 75 k-points, with a search for the band edges over many further k-points): 33 s on 16 vCPUs (Intel Xeon).", "Together these used 6.7 vCPU-hours."]}}